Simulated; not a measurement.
{"formula": "C24H26N4O4", "space_group": "P-1", "property": "orbital make-up of the electronic states", "method": {"name": "r²SCAN+rVV10, with Löwdin's projections of the states", "program": "our DFT code", "known_error": "In our tests on 61 crystals, our DFT code and VASP agreed within 0.05 eV on a centre and 1 point on a share nine times in ten, but another choice of orbitals often changes a share by 10 to 60% of itself, and typically moves a centre by 0.1 eV, or by 0.3 for an early metal's d and 0.7 for a metal's p."}, "notes": ["Our DFT code projects the states on free atoms' orbitals, made orthogonal by Löwdin's method, and our own script averages over energy, so counts and shares are approximate.", "A shell's centre is the mean energy of the middle 80% of its filled states, over all its element's atoms, and its marks are the means around their 10% and 90% points. Its count includes its share of the bonds, so a formally empty shell has one too.", "What a shell has below the lowest energy that is counted, as in the 2s bands of N, O and F, is left out, so its count can be short.", "Energies are from the valence-band top, and states are counted down to −12 eV. A shell may have gaps between its marks, so its centre is a mean and needn't be a level. Weight in a distant band can pull a mark far out, and the centre too.", "The shares of the highest filled and the lowest empty state are means over any states that are degenerate with them. Those within 0.3 eV can differ, since a flatter band nearby can outweigh that state.", "The rest of the states lies in shells that aren't named, such as most elements' outer s, or in no orbital, as between the atoms.", "The remaining notes are on the crystal's structure and ground state.", "In a crystal of molecules, the gap in r²SCAN+rVV10 was typically 35 to 45% narrower than by G₀W₀ in our tests."], "structure": {"cell": {"a": 8.012, "b": 7.888, "c": 9.003, "alpha": 108.22, "beta": 103.48, "gamma": 97.28}, "sites": [["C", "2i", 0.0288, 0.2235, 0.1309], ["C", "2i", 0.0707, 0.7732, 0.3855], ["C", "2i", 0.0991, 0.1326, 0.2331], ["C", "2i", 0.1271, 0.3024, 0.6837], ["C", "2i", 0.1428, 0.3509, 0.1008], ["C", "2i", 0.1623, 0.6733, 0.4895], ["C", "2i", 0.1579, 0.8136, 0.9425], ["C", "2i", 0.2784, 0.1683, 0.3057], ["C", "2i", 0.3214, 0.388, 0.1729], ["C", "2i", 0.3577, 0.75, 0.5518], ["C", "2i", 0.3907, 0.2975, 0.2768], ["C", "2i", 0.4258, 0.9398, 0.0004], ["H", "2i", 0.0127, 0.0325, 0.2557], ["H", "2i", 0.0977, 0.9186, 0.4609], ["H", "2i", 0.0917, 0.4217, 0.021], ["H", "2i", 0.1097, 0.6855, 0.5932], ["H", "2i", 0.1292, 0.765, 0.2854], ["H", "2i", 0.1374, 0.5275, 0.4184], ["H", "2i", 0.1567, 0.4444, 0.7663], ["H", "2i", 0.188, 0.3001, 0.5867], ["H", "2i", 0.1919, 0.2251, 0.7528], ["H", "2i", 0.3292, 0.0948, 0.383], ["H", "2i", 0.3875, 0.8976, 0.621], ["H", "2i", 0.4161, 0.7259, 0.4503], ["H", "2i", 0.4097, 0.4865, 0.15], ["O", "2i", 0.2641, 0.941, 0.9131], ["O", "2i", 0.4334, 0.6591, 0.6582], ["N", "2i", 0.2484, 0.7414, 0.0379], ["N", "2i", 0.4228, 0.8238, 0.076]], "relaxed_in": "r²SCAN+rVV10", "starting_structure": "a measured one from the Crystallography Open Database"}, "values": {"filled_shells": {"C 2p": {"electrons_per_atom": 2.7, "centre_eV": -4.97, "lower_mark_eV": -9.3, "upper_mark_eV": -1.7}, "H 1s": {"electrons_per_atom": 0.7, "centre_eV": -5.21, "lower_mark_eV": -10.0, "upper_mark_eV": -2.5}, "O 2p": {"electrons_per_atom": 4.1, "centre_eV": -5.52, "lower_mark_eV": -9.5, "upper_mark_eV": -2.0}, "N 2p": {"electrons_per_atom": 3.3, "centre_eV": -3.96, "lower_mark_eV": -9.5, "upper_mark_eV": -1.4}}, "shares_within_0.3_eV_of_the_valence_band_top_percent": {"C 2p": 59, "N 2p": 23, "O 2p": 15, "H 1s": 2, "the rest": 1}, "shares_within_0.3_eV_of_the_conduction_band_bottom_percent": {"C 2p": 58, "N 2p": 22, "O 2p": 16, "H 1s": 1, "the rest": 3}, "shares_of_the_highest_filled_state_percent": {"C 2p": 54, "N 2p": 29, "O 2p": 14, "H 1s": 2, "the rest": 1}, "shares_of_the_lowest_empty_state_percent": {"C 2p": 56, "N 2p": 23, "O 2p": 17, "H 1s": 1, "the rest": 3}}, "ground_state": {"method": "r²SCAN+rVV10", "program": "our DFT code", "energy_above_hull_meV_per_atom": 222, "magnetic_order": "none"}, "notes_on_the_results": {"notes": ["The remaining notes are on the crystal's structure and ground state.", "Its volume ends 7% smaller than in the measured structure from which it began. The calculation leaves out thermal and zero-point expansion."]}, "run_times": {"this_property": ["Our DFT code, r²SCAN+rVV10 single point with density of states (58 atoms, 48 k-points, 448-point k-mesh for the density of states): 1.8 min on 16 vCPUs (AMD EPYC)."]}}